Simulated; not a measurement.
{"formula": "LiEuLuSe3", "space_group": "C2/m", "property": "Mössbauer parameters", "of": {"nucleus": "151Eu"}, "method": {"name": "r²SCAN", "program": "dft", "known_error": "In our tests its isomer shifts missed 26 measured ones by 1.3 mm/s on average, of a range of 14."}, "notes": ["The parameters are for atoms at rest. Velocities are for the γ ray of 21.54 keV. The coupling is eQVzz, for the ground level's tabulated quadrupole moment Q of +903 mb (Stone, IAEA, INDC(NDS)-0833, 2021).", "The isomer shift is against EuF₃, from the density at the nucleus by a straight line that is fitted to the measured shifts of 26 sites. It spreads the shifts of Eu(II) about half as widely again as they are measured. For Eu(III) it has held only in oxides and a fluoride. Beside Cl and Br, r²SCAN left that ion partly divalent, and its shift 4 mm/s too low. We haven't compared this nucleus's calculated couplings with measured ones.", "Spin–orbit coupling is left out, which can move the gradients at and beside Eu and Lu. In our tests it moved some heavy elements' by next to nothing, and Bi's in Bi₂Se₃ by over half.", "The gradients are those of the magnetic state, whose order, uneven filling of the orbitals or slight distortion can give a site a gradient or an asymmetry that the structure's symmetry forbids.", "In a metal, Eu that is really trivalent or of intermediate valence can come out too nearly divalent, with a shift that is several mm/s too low.", "The remaining notes are on the crystal's structure and ground state.", "r²SCAN can make the volume of a compound of divalent Eu 5% too small.", "r²SCAN can choose the wrong magnetic order in a metal."], "caution": "The crystal's structure or ground state is in some doubt; see the notes after the results.", "values": {"sites": {"Eu": {"isomer_shift_mm_per_s": -12.3, "quadrupole_coupling_mm_per_s": 7.37, "Vzz_1e21_V_per_m2": 5.86, "asymmetry": 0.11, "Vzz_axis": "along c"}}}, "structure": {"cell": {"a": 17.404, "b": 4.036, "c": 8.51, "beta": 104.11}, "sites": [["Li", "4i", 0.0052, 0, 0.7001], ["Eu", "4i", 0.3651, 0, 0.9337], ["Lu", "4i", 0.334, 0, 0.4132], ["Se", "2a", 0, 0, 0], ["Se", "2d", 0, 0.5, 0.5], ["Se", "4i", 0.1682, 0, 0.3572], ["Se", "4i", 0.176, 0, 0.8165]], "relaxed_in": "r²SCAN", "starting_structure": "a calculated one from the Open Quantum Materials Database"}, "ground_state": {"method": "r²SCAN", "program": "dft", "energy_above_hull_meV_per_atom": 23, "magnetic_order": "antiferromagnetic", "kind_of_order_is_decided_in_this_method": false}, "notes_on_the_results": {"notes": ["No hyperfine field is given, since in our tests at Eu and Gd its contact part was 3 to 8 times the whole measured field.", "The remaining notes are on the crystal's structure and ground state.", "The magnetic order is undecided, since the lowest states are too close to rank with confidence.", "r²SCAN puts europium's filled 4f states too high, which often closes a gap. In that functional the crystal's electrons nearly fill whole bands, so the real one may well be a semiconductor."]}, "run_times": {"this_property": ["r²SCAN single point with electric field gradients, 2 runs (24 atoms, spin-polarised): 95 s (144 k-points) and 3.2 min (324 k-points) on 16 vCPUs (Intel Xeon)."]}}